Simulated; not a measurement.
{"formula": "MgTa2S4", "space_group": "Imm2", "property": "surface energy and band edges", "of": {"face": "(0 1 0)", "terminations": ["2 S, with 2 Ta at 1.58 Å beneath it as cut", "Mg, with 2 S at 1.77 Å beneath it as cut"]}, "method": {"name": "r²SCAN on a slab, with HSE06 for the band edges that are marked so", "program": "dft", "known_error": "In our tests on ten faces, ionisation energies were on average 0.4 eV off in HSE06 and 0.8 in r²SCAN, and up to 1.1 and 1.7 too low (MgO), and seven faces' affinities 0.3 and 0.4 eV off on average, and up to 0.9 and 1.2; the surface energy is untested."}, "notes": ["The band edges given are the crystal's own.", "The surface stress is rough: in our test on one face of a metal, it went from 0.8 to 1.9 N/m with the mesh and the thickness.", "The cut breaks 15.6 Mg–S (2.56 to 2.62 Å) bonds per nm², for the two new faces together.", "The slab's two sides differ, so its energy and stress are their means, and any pair of numbers is in the order of the terminations.", "The slab is bare and stoichiometric. A learned potential (PET-OMat) chose its cut and starting positions, from which r²SCAN relaxed it, with its middle held. A reconstruction may have been missed.", "The values leave out spin–orbit coupling.", "The remaining notes are on the crystal's structure and ground state.", "The crystal lies 50 meV per atom above another structure of this formula, one from our own calculations in space group Pnnm."], "caution": "Some of these results are doubtful; see the notes after them.", "values": {"mean_surface_energy_J_per_m2": 0.85, "ionisation_energy_eV": [5.59, 3.84], "electron_affinity_eV": [5.3, 3.55], "ionisation_energy_hse06_eV": [5.75, 3.85], "electron_affinity_hse06_eV": [5.22, 3.32], "work_function_eV": [5.87, 4.11], "mean_tensile_surface_stress_averaged_over_directions_N_per_m": -0.4, "outer_atoms_move_out_from_slab_middle_A": [{"S": -0.07}, {"Mg": -0.03}]}, "structure": {"cell": {"a": 3.345, "b": 13.377, "c": 5.734}, "sites": [["Mg", "2a", 0, 0, 0], ["Ta", "4d", 0, 0.2522, 0.0098], ["S", "4d", 0, 0.1326, 0.677], ["S", "4d", 0, 0.3687, 0.674]], "relaxed_in": "r²SCAN", "starting_structure": "a calculated one, made by putting other elements into a structure from the Materials Project or the Crystallography Open Database and relaxing it with the learned potential PET-OMat", "slab": {"atoms": 21, "thickness_A": 20.1, "surface_cell": {"a": 3.35, "b": 5.73, "gamma": 90.0}}}, "ground_state": {"method": "r²SCAN", "program": "dft", "energy_above_hull_meV_per_atom": 50, "magnetic_order": "none"}, "notes_on_the_results": {"notes": ["The slab has no gap, because its faces have states of their own or charge passes between them. Moments or a larger reconstruction could open a gap and lower the energy.", "In the slab's middle the Fermi level lies 0.3 eV under the crystal's gap. In a thick crystal, charge would pass between the face and the inside and bend the bands, so the ionisation energy and the affinity may be too low by about as much.", "HSE06 was run on a mesh that is coarse for a slab with no gap, so its band edges are less sure.", "Another cut of this face gives 0.77 J/m².", "The remaining notes are on the crystal's structure and ground state.", "In r²SCAN, a gap as narrow as this crystal's is often half the real one, or less."]}, "run_times": {"this_property": ["The learned potential PET-OMat, first guess at the structure, which DFT may not use (7 atoms): 10 s on 4 vCPUs (AMD EPYC).", "The learned potential PET-OMat, screening and relaxations of candidate slabs, 3 runs (at most 128 atoms): from 80 s (1 face) to 4.8 min (14 faces) on 16 vCPUs, summing to 8.0 min.", "r²SCAN single point, 15 runs: from 10 s (28 atoms, 12 k-points, cell with vacuum) to 99 s (42 atoms, 85 k-points, cell with vacuum) on 16 vCPUs, summing to 10 min.", "r²SCAN single point, 5 runs: from 13 s (7 atoms, 275 k-points) to 33 s (28 atoms, 12 k-points, cell with vacuum) on 4 vCPUs (AMD EPYC), summing to 1.7 min.", "r²SCAN relaxation in a fixed cell, 10 runs (cell with vacuum): from 11 s (14 atoms, 28 k-points, 4 steps) to 96 s (42 atoms, 44 k-points, 6 steps) on 16 vCPUs, summing to 6.8 min.", "HSE06 single point with band energies (7 atoms, 135 k-points, bands at 5 k-points): 19 s on 16 vCPUs (AMD EPYC).", "HSE06 single point (7 atoms, 135 k-points): 35 s on 16 vCPUs (AMD EPYC).", "HSE06 single point with band energies, 3 runs (7 atoms, 135 k-points): from 25 s (bands at 15 k-points) to 29 s (bands at 14 k-points) on 16 vCPUs (AMD EPYC), summing to 82 s.", "r²SCAN single point with band energies (7 atoms, 135 k-points, bands at 1 k-point): 9 s on 4 vCPUs (AMD EPYC).", "HSE06 single point, 3 runs (cell with vacuum): from 30 s (14 atoms, 24 k-points) to 75 s (28 atoms, 12 k-points) on 16 vCPUs (AMD EPYC), summing to 2.8 min.", "Together these used 8.1 vCPU-hours.", "These runs were for 4 cuts of its faces together."]}}